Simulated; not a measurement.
{"formula": "BiH4Cl", "space_group": "P2_1/m", "property": "relaxed structure and formation energy", "method": {"name": "r²SCAN+rVV10", "program": "dft", "known_error": "On layered crystals in our tests, it missed measured formation enthalpies by 0.08 eV per atom and volumes by 1.9% on average. Its competing phases and elements may have used any of our builds. Put on one zero, their energies agreed within 0.13 meV per atom in nine of ten, but about one magnetic run in fifty ended in another state."}, "notes": ["DFT took every step of the relaxation. No distortion of lower symmetry was looked for, except any that an order of spins or orbitals brings, so the crystal may be unstable against one.", "The hull is built from a list of measured and predicted phases of these elements, in the same method. Most of those were relaxed by a learned potential and then loosely by DFT, which in a few left the potential's cell as it was.", "Without spin–orbit coupling, which lowers free atoms of Tl, Pb, Bi and Po, the cohesive energy is too high.", "The formation energy leaves out zero-point energy, which matters with so much hydrogen.", "A label such as H1 counts that element's sites, in the structure's order.", "The formation energy is relative to rhombohedral Bi, H₂ molecules and Cl₂ molecules.", "Our list of phases has no other structure of this formula, so none was compared.", "Without spin–orbit coupling, the gap in r²SCAN+rVV10 of a compound of Pb, Bi or Po can be far wider than the real one, as it is in PbTe and Bi₂Te₃.", "With spin–orbit coupling a gap in r²SCAN+rVV10 is usually too narrow, so it needn't be nearer the real one than the gap without."], "caution": "Some of these results are doubtful; see the notes after them.", "values": {"formation_energy_eV_per_atom": -0.221, "energy_above_hull_meV_per_atom": 55, "cohesive_energy_eV_per_atom": 2.42, "band_gap_eV": 0.48, "gap_is_direct": false, "least_direct_gap_eV": 0.57, "density_g_per_cm3": 4.16, "volume_Å3_per_atom": 16.54, "magnetic_order": "none", "formation_energy_with_spin_orbit_eV_per_atom": -0.213, "band_gap_with_spin_orbit_eV": 0.0, "states_at_fermi_level_with_spin_orbit_per_eV_per_atom": null, "dimensions_of_bonding": 2, "is_polar": false, "nearest_neighbours_Å": {"H–H": 0.75, "Bi–Cl": 2.72}, "neighbours": {"Bi": "2 Cl at 2.72 and 2.76 Å (164° apart) and 2 Bi at 3.07 Å", "H1": "1 H at 0.75 Å", "H2": "1 H at 0.75 Å", "H3": "1 H at 0.75 Å", "H4": "1 H at 0.75 Å", "Cl": "2 Bi at 2.72 and 2.76 Å (164° apart)"}, "lowest_mixture_of_other_formulas": [{"formula": "H2", "space_group": "I4/mmm", "share_of_atoms": 0.667, "formation_energy_eV_per_atom": -0.004, "structure_is_from": "the Materials Project"}, {"formula": "BiCl3", "space_group": "Cmc2_1", "share_of_atoms": 0.222, "formation_energy_eV_per_atom": -1.23, "structure_is_from": "our own calculations"}, {"formula": "Bi", "share_of_atoms": 0.111}], "energy_above_that_mixture_meV_per_atom": 55}, "structure": {"cell": {"a": 5.425, "b": 4.36, "c": 8.494, "beta": 98.88}, "sites": [["Bi", "2e", 0.0331, 0.25, 0.1285], ["H", "2e", 0.0696, 0.25, 0.5593], ["H", "2e", 0.2024, 0.25, 0.5982], ["H", "2e", 0.6284, 0.25, 0.6169], ["H", "2e", 0.6398, 0.25, 0.5306], ["Cl", "2e", 0.5483, 0.25, 0.1738]], "relaxed_in": "r²SCAN+rVV10", "before_relaxation": {"source": "a calculated one from the Alexandria database", "space_group": "P-1", "cell": {"a": 4.467, "b": 5.399, "c": 10.157, "alpha": 92.82, "beta": 94.35, "gamma": 91.94}, "sites": [["Bi", "2i", 0.2314, 0.4898, 0.3937], ["H", "2i", 0.1128, 0.8401, 0.8971], ["H", "2i", 0.1931, 0.7922, 0.9579], ["H", "2i", 0.3449, 0.3911, 0.8899], ["H", "2i", 0.3673, 0.2636, 0.8599], ["Cl", "2i", 0.2264, 0.9848, 0.3439]]}}, "notes_on_the_results": {"notes": ["The values with spin–orbit coupling rest on a further run, with no atom moved. All the others leave it out. Its states at the Fermi level have no value with spin–orbit coupling, since the mesh of k-points doesn't resolve so few.", "With a gap as narrow as this crystal's, r²SCAN+rVV10 can put the wrong valley lowest, as it does in Ge.", "The crystal's relaxation began in space group P-1 with 12 atoms in the primitive cell, and ended within 0.03 Å of the higher symmetry of space group P2_1/m.", "The strongest bonds, judged by their lengths, form layers and separate H₂ groups, and the shortest contact between those is H–H at 2.29 Å. That joins two of one kind of part, and not parts of different kinds.", "Started from a learned potential's guess instead, DFT relaxes the crystal into another form, which isn't clearly lower.", "No moments survive from a start with parallel spins.", "The band gap is indirect, from the zone-boundary point k = (0, 0, 0.5) to the zone-boundary point k = (0.5, 0, −0.5). The least direct gap lies at the zone-boundary point k = (0.5, 0, 0). Here k is in the reciprocal axes of the conventional cell.", "With spin–orbit coupling it has no gap, as the valence and conduction bands overlap by at least 0.33 eV."]}, "run_times": {"relaxation_and_ground_state": ["The learned potential PET-MAD, first guess at the structure, which DFT may not use (12 atoms): 28 s on 4 vCPUs (Intel Xeon).", "r²SCAN+rVV10 single point, 3 runs (12 atoms, spin-polarised): from 5 s (40 k-points) to 6 s (48 k-points, light settings) on 16 vCPUs (Intel Xeon), summing to 17 s.", "r²SCAN+rVV10 single point, 2 runs (12 atoms): 5 s (48 k-points, light settings) and 6 s (60 k-points) on 4 vCPUs (Intel Xeon).", "r²SCAN+rVV10 relaxation, 8 runs (12 atoms): from 6 s (60 k-points, 2 steps) to 21 s (72 k-points, 15 steps) on 16 vCPUs (Intel Xeon), summing to 99 s.", "r²SCAN+rVV10 single point with band energies, 3 runs (12 atoms, 120 k-points): from 5 s (bands at 51 k-points) to 8 s (bands at 331 k-points) on 16 vCPUs (Intel Xeon), summing to 20 s.", "r²SCAN+rVV10+SOC single point with band energies (12 atoms, 60 k-points, bands at 13 k-points): 7 s on 16 vCPUs (Intel Xeon).", "r²SCAN+rVV10+SOC single point with density of states (12 atoms, 108 k-points, 864-point k-mesh for the density of states): 32 s on 16 vCPUs (Intel Xeon).", "Together these used 49 vCPU-minutes."]}}